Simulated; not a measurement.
{"formula": "Pr3Si2S8I", "space_group": "C2/c", "property": "lattice thermal conductivity", "of": {"temperature_K": 600}, "method": {"name": "the phonons' Boltzmann equation with three-phonon, four-phonon and isotope scattering, and wave-like tunnelling between branches, on forces from r²SCAN", "program": "Our DFT code, phono3py 4.13 and FourPhonon 1.3, with our own scripts for the force constants", "known_error": "In our test of r²SCAN near 300 K on 7 crystals with such strongly damped phonons, it was typically a factor of 1.4 from the measured value, and mostly too low."}, "notes": ["The conductivity is a mean over directions, for the perfect lattice as it is at 0 K, whether or not that survives to this temperature.", "The force constants were fitted to the forces in 70 randomly displaced supercells, with Born charges found by perturbation theory in our DFT code with r²SCAN.", "The strongest bonds set the cubic forces' share, which says little of a loosely held atom.", "The carriers' medians are weighted by the heat that each mode carries, and that of the free path needn't be the product of the other two. These medians follow whichever modes still carry the heat, so more scattering can raise them.", "Branches are counted from the lowest at each wavevector.", "The phonons' mesh has 210 wavevectors, and a listed mode's share of the heat is that of all its equivalent wavevectors together. The modes nearest Γ also stand for the longer waves that the mesh misses, so their shares, and those of the lowest frequencies, depend on the mesh. The four-phonon rates are sampled at random, so the lifetime and share of a mode that is scattered mostly that way can be far off.", "Tunnelling between branches is in the conductivity, and is left out of the shares of the heat and of the medians.", "The 4f levels of Pr, which scatter phonons and hold heat in a real crystal, are left out.", "An element's sites are numbered in the order in which the structure lists them.", "Wavevectors q are in the reciprocal axes of the conventional cell.", "Our tests of these vibrations against measurement had no crystal with a partly filled 4f shell in the core.", "The values leave out spin–orbit coupling.", "The remaining notes are on the crystal's structure and ground state.", "Pr is calculated as trivalent, with its 4f electrons held in the core, so their moment and levels are left out. Its PAW file is pslibrary's, regenerated with an added f projector that was set by agreement with VASP.", "The gap in r²SCAN is usually too narrow, but the 4f levels that are left out, above all Pr's and Tb's, can really lie inside a wide gap, and make the real one narrower still.", "The ground state's values with spin–orbit coupling are our DFT code's without it, plus the changes that VASP finds in r²SCAN, since our DFT code can't add it with our PAW files that hold 4f electrons in the core."], "caution": "Some of these results are doubtful; see the notes after them.", "structure": {"cell": {"a": 16.066, "b": 7.902, "c": 10.925, "beta": 97.8}, "sites": [["Pr", "4e", 0, 0.0963, 0.25], ["Pr", "8f", 0.1981, 0.3778, 0.6818], ["Si", "8f", 0.16, 0.0367, 0.0298], ["S", "8f", 0.0688, 0.1524, 0.5441], ["S", "8f", 0.1455, 0.2435, 0.1471], ["S", "8f", 0.1498, 0.0991, 0.8404], ["S", "8f", 0.2189, 0.4309, 0.4149], ["I", "4e", 0, 0.5129, 0.25]], "relaxed_in": "r²SCAN", "starting_structure": "a measured one from the Crystallography Open Database"}, "values": {"conductivity_W_per_m_K": 0.65, "conductivity_by_axis_W_per_m_K": {"a": 0.6, "b": 0.65, "c": 0.71}, "principal_conductivities_W_per_m_K": [0.58, 0.65, 0.72], "isotopically_pure_conductivity_W_per_m_K": 0.65, "conductivity_in_100_nm_grains_W_per_m_K": 0.59, "conductivity_by_axis_within_one_100_nm_grain_W_per_m_K": {"a": 0.54, "b": 0.58, "c": 0.65}, "frequency_below_which_heat_is_carried_in_100_nm_grains_cm-1": {"50%": 37, "90%": 153}, "percent_of_heat_by_the_lowest_three_branches_in_100_nm_grains": 57, "lattice_thermal_diffusivity_mm2_per_s": 0.4, "isochoric_heat_capacity_MJ_per_m3_K": 1.63, "heat_carriers": {"median_free_path_nm": 11, "median_speed_km_per_s": 2.2, "median_lifetime_ps": 4.9, "percent_of_heat_capacity_that_carries_half_the_heat": 0.43}, "frequency_below_which_heat_is_carried_cm-1": {"50%": 33, "90%": 128}, "percent_of_heat_by_frequency_cm-1": {"0 to 25": 27, "25 to 50": 44, "50 to 75": 10, "75 to 100": 6, "100 to 125": 3, "125 to 150": 1, "150 to 175": 1, "175 to 200": 1, "200 to 225": 1, "over 225": 5}, "percent_of_heat_by_branch": {"1": 17, "2": 24, "3": 22, "4": 4, "5": 5, "6": 4, "7 to 84": 23}, "modes_that_carry_the_most_heat": [{"branch": 3, "at": "q = (0, 1/7, 0)", "equivalent_wavevectors": 2, "frequency_cm-1": 26, "speed_km_per_s": 4.2, "lifetime_ps": 12, "percent_of_heat": 5.2}, {"branch": 3, "at": "q = (1/3, 0, 0)", "equivalent_wavevectors": 2, "frequency_cm-1": 30, "speed_km_per_s": 4.1, "lifetime_ps": 9.7, "percent_of_heat": 4.8}, {"branch": 2, "at": "q = (0, 0, 1/5)", "equivalent_wavevectors": 2, "frequency_cm-1": 17, "speed_km_per_s": 2.7, "lifetime_ps": 25, "percent_of_heat": 4.6}, {"branch": 1, "at": "q = (0, 1/7, 0)", "equivalent_wavevectors": 2, "frequency_cm-1": 16, "speed_km_per_s": 2.5, "lifetime_ps": 21, "percent_of_heat": 3.1}, {"branch": 3, "at": "q = (0, 0, 1/5)", "equivalent_wavevectors": 2, "frequency_cm-1": 28, "speed_km_per_s": 3.8, "lifetime_ps": 6.9, "percent_of_heat": 2.4}, {"branch": 2, "at": "q = (0, 1/7, 1/5)", "equivalent_wavevectors": 4, "frequency_cm-1": 21, "speed_km_per_s": 2.5, "lifetime_ps": 8.9, "percent_of_heat": 2.4}, {"branch": 2, "at": "q = (0, 1/7, 0)", "equivalent_wavevectors": 2, "frequency_cm-1": 17, "speed_km_per_s": 2.7, "lifetime_ps": 13, "percent_of_heat": 2.3}, {"branch": 2, "at": "q = (1/3, 1/7, 0)", "equivalent_wavevectors": 4, "frequency_cm-1": 21, "speed_km_per_s": 2.3, "lifetime_ps": 8.7, "percent_of_heat": 2.1}], "heat_capacity_weighted_anharmonic_linewidth_percent_of_frequency": 5.2, "cubic_forces_at_classical_thermal_displacements_percent_of_harmonic": 23, "four_phonon_percent_of_heat_carrying_phonons_scattering": 15, "tunnelling_percent_of_conductivity": 38}, "ground_state": {"method": "r²SCAN", "program": "our DFT code", "energy_above_hull_meV_per_atom": 0, "magnetic_order_without_4f_moments": "none"}, "notes_on_the_results": {"notes": ["The direction of the lowest principal value lies 15° from the normal to b and c.", "The conductivity would be 13% higher without four-phonon scattering, and unchanged in the relaxation-time approximation.", "Our own correction for the longest sound waves, which phono3py's mesh samples poorly, gives 12% of the conductivity.", "The grains' walls are taken to scatter every phonon. The conductivity in grains includes 0.25 W/(m K) of tunnelling, which was calculated again with the walls' scattering added to the modes' widths. The values by axis within one grain include tunnelling.", "Tunnelling isn't calculated again for the mean values without four-phonon scattering and with one isotope of each element, but is held at 0.24 W/(m K).", "By the fitted force constants, the lowest optical mode at Γ is 40 cm⁻¹, moving the atoms mostly along c, with 98% of its kinetic energy on I; and the lowest mode of the waves that double the cell, at the zone-boundary point q = (1, 0, 0), is 31 cm⁻¹, moving the atoms mostly along c, with 53% of its kinetic energy on Pr (47% on Pr2) and 38% on S (10% on S1). Under 40 cm⁻¹ the fit can be off by tens of cm⁻¹, and can hide a weak instability. A mode can be low because its atoms are heavy, so these shares needn't show which atom is held most loosely.", "At 600 K its phonons are strongly damped. Heat then also shifts their frequencies, which is left out, and can change the value by a third or more.", "A separate calculation of its harmonic spectrum, by frozen waves, found no imaginary mode at its own wavevectors."]}, "run_times": {"this_property": ["Drawing of randomly displaced supercells: 2 s on 4 vCPUs (AMD EPYC).", "Our DFT code, r²SCAN single point, 72 runs: from 11 s (84 atoms, 2 k-points) to 54 s (140 atoms, 4 k-points) on 16 vCPUs, summing to 27 min.", "Our DFT code, r²SCAN single point, 2 runs (84 atoms, 1 k-point): 26 to 28 s each on 4 vCPUs (AMD EPYC).", "Our DFT code, r²SCAN DFPT permittivity and Born charges with their ground state (28 atoms, 18 k-points, 144-point k-mesh for the field's response in a reduced basis): 12 min on 16 vCPUs (AMD EPYC).", "phono3py and FourPhonon, phonon Boltzmann transport with three-phonon scattering and randomly sampled four-phonon processes, after a fit of force constants to given forces (28 atoms, 210 three-phonon q-points): 8.2 min on 16 vCPUs (Intel Xeon).", "Together these used 13 vCPU-hours."]}}